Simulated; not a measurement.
{"formula": "Ba2AuIn2", "space_group": "C2/m", "property": "relaxed structure and formation energy", "method": {"name": "r²SCAN", "program": "dft", "known_error": "On alloys and other crystals with few anions or none in our tests, it missed measured formation enthalpies by 0.05 eV per atom and volumes by 1.5% on average. Its competing phases and elements may have used any of our builds. Put on one zero, their energies agreed within 0.13 meV per atom in nine of ten, but about one magnetic run in fifty ended in another state."}, "notes": ["A learned potential took the relaxation's first steps, and DFT finished it. No distortion of lower symmetry was looked for, except any that an order of spins or orbitals brings, so the crystal may be unstable against one.", "The values with spin–orbit coupling rest on a further run, with no atom moved. All the others leave it out.", "The hull is built from a list of measured and predicted phases of these elements, in the same method. Most of those were relaxed by a learned potential and then loosely by DFT, which in a few left the potential's cell as it was.", "In our tests the cohesive energies of 22 transition metals missed by 0.4 eV per atom on average, and a compound carries its elements' errors in proportion.", "The states at the Fermi level are averaged over about 0.1 eV.", "A label such as Ba1 counts that element's sites, in the structure's order.", "The formation energy is relative to bcc Ba, fcc Au and tetragonal In.", "Our list of phases has no other structure of this formula, so none was compared."], "structure": {"cell": {"a": 12.747, "b": 4.628, "c": 12.591, "beta": 112.73}, "sites": [["Ba", "4i", 0.0163, 0, 0.1615], ["Ba", "4i", 0.1891, 0, 0.6189], ["Au", "4i", 0.3201, 0, 0.1795], ["In", "4i", 0.3025, 0, 0.943], ["In", "4i", 0.4749, 0, 0.6122]], "relaxed_in": "r²SCAN", "before_relaxation": {"source": "a calculated one from the Alexandria database", "space_group": "C2/m", "cell": {"a": 12.905, "b": 4.59, "c": 12.789, "beta": 112.49}, "sites": [["Ba", "4i", 0.0142, 0, 0.1628], ["Ba", "4i", 0.1898, 0, 0.6195], ["Au", "4i", 0.3208, 0, 0.1817], ["In", "4i", 0.3066, 0, 0.9441], ["In", "4i", 0.4718, 0, 0.6099]]}}, "values": {"formation_energy_eV_per_atom": -0.623, "energy_above_hull_meV_per_atom": 86, "cohesive_energy_eV_per_atom": 3.08, "band_gap_eV": 0.0, "states_at_fermi_level_per_eV_per_atom": 0.75, "unenhanced_sommerfeld_coefficient_mJ_per_K2_per_mol_of_atoms": 1.78, "density_g_per_cm3": 6.8, "volume_Å3_per_atom": 34.25, "magnetic_order": "none", "formation_energy_with_spin_orbit_eV_per_atom": -0.631, "band_gap_with_spin_orbit_eV": 0.0, "states_at_fermi_level_with_spin_orbit_per_eV_per_atom": 0.74, "dimensions_of_bonding": 3, "is_polar": false, "nearest_neighbours_Å": {"Au–In": 2.88, "Ba–Au": 3.47}, "neighbours": {"Ba1": "3 Au (2 at 3.48 and 1 at 3.79 Å), 7 In at 3.64 to 3.84 Å and 4 Ba (1 at 3.93, 2 at 4.37 and 1 at 4.48 Å)", "Ba2": "2 Au at 3.47 Å, 6 In at 3.55 to 3.77 Å and 8 Ba at 4.37 to 4.63 Å", "Au": "4 In (2 at 2.88 and 2 at 2.90 Å) and 5 Ba (2 at 3.47, 2 at 3.48 and 1 at 3.79 Å)", "In1": "3 Au (2 at 2.88 and 1 at 2.90 Å), 2 In at 3.27 Å and 6 Ba at 3.76 to 3.84 Å", "In2": "1 Au at 2.90 Å, 1 In at 3.13 Å (Au–In–In 113°) and 7 Ba at 3.55 to 3.68 Å"}, "lowest_mixture_of_other_formulas": [{"formula": "BaIn2", "space_group": "Imma", "share_of_atoms": 0.6, "formation_energy_eV_per_atom": -0.655, "structure_is_from": "the Materials Project"}, {"formula": "BaAu", "space_group": "Pnma", "share_of_atoms": 0.4, "formation_energy_eV_per_atom": -0.789, "structure_is_from": "the Materials Project"}], "energy_above_that_mixture_meV_per_atom": 86}, "notes_on_the_results": {"notes": ["No moments survive from a start with parallel spins."]}, "run_times": {"relaxation_and_ground_state": ["The learned potential PET-MAD, first guess at the structure, which DFT may not use (10 atoms): 13 s on 4 vCPUs (AMD EPYC).", "r²SCAN single point, 2 runs (10 atoms): 15 s (120 k-points, light settings) and 21 s (30 k-points, spin-polarised) on 4 vCPUs (AMD EPYC).", "r²SCAN single point, 2 runs (10 atoms): 10 s (120 k-points, spin-polarised, light settings) and 15 s (288 k-points) on 16 vCPUs (AMD EPYC).", "r²SCAN relaxation (10 atoms, 135 k-points, 5 steps): 18 s on 16 vCPUs (AMD EPYC).", "r²SCAN single point with band energies (10 atoms, 162 k-points, bands at 218 k-points): 20 s on 16 vCPUs (AMD EPYC).", "r²SCAN single point with density of states (10 atoms, 54 k-points, 432-point k-mesh for the density of states): 16 s on 16 vCPUs (AMD EPYC).", "r²SCAN+SOC single point with density of states (10 atoms, 54 k-points, 432-point k-mesh for the density of states): 46 s on 16 vCPUs (AMD EPYC).", "Together these used 37 vCPU-minutes."]}}